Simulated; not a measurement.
{"molecule": "ScCl2(SMe)", "what": "The cross section and rate for the ionisation of dichloro(methanethiolato)scandium by electrons, with its polarisability, in the gas", "formula": "CH3Cl2SSc", "ligands": {"SMe": "methanethiolato"}, "about": "Each species is calculated as one molecule in vacuum, in its lowest form found. Molecules are chosen to fill series, and some have never been made.", "series": ["The ions of MCl2(SMe), in the gas", "The ions of ScCl2X, in the gas", "The ions of ScCl₃₋ₙ(SMe)ₙ, in the gas"], "method": {"structure": "The lowest form found of the neutral, a singlet, from starts that the learned potential OrbMol-v2 proposed. It was relaxed in ωB97X-D3(BJ), in PySCF.", "cross_section": "The binary-encounter-Bethe (BEB) model of Kim and Rudd (Phys. Rev. A 50, 3954), a formula with no fitted constant, on the binding and kinetic energies of Hartree–Fock orbitals from PySCF 2.15.1. Those are in def2-TZVP. The level with the largest share (96%) of the orbital that ωB97X-D3(BJ)'s ion lacks is moved to ωB97M-V's vertical ionisation energy, as is any that lies above that, and the others keep Hartree–Fock's energies, which are often too deep. The rates depend strongly on those levels, so they're rougher than the peak. It's the total over all the ions that a collision gives, but leaves out excitation followed by autoionisation. Orbitals of like energies are listed together. Atoms beyond Ne have that basis uncontracted, and SBKJC core potentials, after Huo and Kim (Chem. Phys. Lett. 319, 576). Ionisation from those cores is left out.", "on_G₀W₀'s_levels": "The same sum, on ωB97X-D3(BJ)'s orbitals in that basis, with their binding energies from PySCF's G₀W₀ (density-fitted, by analytic continuation), and with no level moved. Each estimates a band of the photoelectron spectrum, without spin–orbit coupling, though beyond about 20 eV a real band often breaks up into satellites. Levels that DFT puts deeper than 40 eV only keep DFT's energies, and are marked so. A level's make-up is Löwdin's, in the free atoms' orbitals.", "dipole_and_polarisability": "ωB97M-V without its VV10 term, in PySCF, with all electrons in x2c-TZVPPall and diffuse functions. The polarisability is the electronic part alone, from the dipole in small static fields."}, "checks_against_measurements": ["On 1 measured peak cross section of a transition metal's compound, BEB on Hartree–Fock's levels is off by 0.30 Å² (2.0%), but that is too few to judge. BEB on G₀W₀'s levels is off by 9.7%.", "The rates, and the cross sections away from the peak, aren't checked.", "On 23 measured first photoelectron bands of transition metals' compounds (mostly closed shells), G₀W₀ is off by a mean of 0.25 eV (2.6%) and at most 0.7 eV, which passes the limit of 5% that was set beforehand. Their deeper levels aren't checked.", "On 16 measured polarisabilities (of hydrides, halides, three metallocenes and OsO4), ωB97M-V is off by a mean of 0.31 Å³ (3.6%), which passes the limit of 6% that was set beforehand, as do its trends. It had no case like this one, so this counts as unchecked."], "vertical_ionisation_energy_eV": {"ωB97M-V": 9.52, "PBE0-D3(BJ)": 9.44, "r²SCAN-D4": 9.42, "B2GP-PLYP-D3(BJ)": 9.5, "CCSD(T)": 9.6}, "Hartree–Fock_orbitals_[binding_eV,kinetic_eV,electrons]": [[10.1, 20.0, 2, "moved to the ionisation energy"], [10.9, 24.5, 2], [12.5, 23.1, 2], [12.9, 22.2, 6], [13.5, 26.5, 4], [14.1, 24.7, 2], [16.4, 25.0, 4], [23.0, 22.5, 2], [28.0, 25.1, 2], [29.0, 15.7, 4], [46.3, 56.9, 6], [74.0, 32.6, 2], [306.6, 436.0, 2]], "BEB_cross_section_Å²": {"10 eV": 0.0913, "12 eV": 0.627, "15 eV": 2.56, "20 eV": 6.49, "30 eV": 11.4, "50 eV": 15.2, "70 eV": 15.8, "100 eV": 15.1, "200 eV": 11.7, "500 eV": 6.71, "1000 eV": 4.04}, "its_peak": {"eV": 68, "Å²": 15.8}, "BEB_rate_coefficient_for_Maxwellian_electrons_m³_per_s": {"kT = 2 eV": {"value": 4.1e-16, "with_the_methods'_highest_and_lowest_ionisation_energies": [4e-16, 4.2e-16]}, "kT = 3 eV": {"value": 3.4e-15, "with_the_methods'_highest_and_lowest_ionisation_energies": [3.4e-15, 3.5e-15]}, "kT = 5 eV": {"value": 2.3e-14, "with_the_methods'_highest_and_lowest_ionisation_energies": [2.2e-14, 2.3e-14]}, "kT = 10 eV": {"value": 1.2e-13, "with_the_methods'_highest_and_lowest_ionisation_energies": [1.2e-13, 1.2e-13]}}, "on_G₀W₀'s_levels": {"G₀W₀_levels_[binding_eV,kinetic_eV,electrons,make-up]": [[9.7, 22.0, 2, "78% S 3p"], [10.3, 26.4, 2, "76% S 3p"], [11.7, 23.5, 2, "95% Cl 3p"], [12.1, 23.0, 6, "89% Cl 3p"], [12.5, 28.7, 2, "86% Cl 3p"], [12.9, 27.2, 2, "61% Cl 3p"], [13.1, 25.3, 2, "30% S 3p, 30% Cl 3p"], [15.4, 25.3, 4, "56% C 2p, 32% H 1s"], [20.1, 23.8, 2, "43% S 3s"], [24.2, 15.9, 4, "88% Cl 3s"], [24.3, 24.9, 2, "35% C 2s, 30% S 3s"], [40.5, 56.3, 6, "99% Sc 3p", "DFT's"], [63.4, 32.2, 2, "98% Sc 3s", "DFT's"], [280.6, 435.5, 2, "99% C 1s", "DFT's"]], "BEB_cross_section_Å²": {"10 eV": 0.0544, "12 eV": 0.686, "15 eV": 3.29, "20 eV": 7.61, "30 eV": 13.1, "50 eV": 17.0, "70 eV": 17.6, "100 eV": 16.7, "200 eV": 12.8, "500 eV": 7.34, "1000 eV": 4.4}, "its_peak": {"eV": 67, "Å²": 17.6}, "BEB_rate_coefficient_for_Maxwellian_electrons_m³_per_s": {"kT = 2 eV": 5e-16, "kT = 3 eV": 4.2e-15, "kT = 5 eV": 2.7e-14, "kT = 10 eV": 1.3e-13}, "agreement": "Its first level, at 9.68 eV, is 2% above ωB97M-V's vertical ionisation energy. Its peak is 12% above that on Hartree–Fock's levels, and its rate at kT = 3 eV is 22% above theirs."}, "in_ωB97M-V": {"dipole_moment_D": 1.92, "mean_polarisability_Å³": 14.6}, "atoms_in_ωB97X-D3(BJ)_Å": "Sc 0.000 0.000 0.000; Cl -1.052 1.669 -1.164; Cl 1.471 0.372 1.699; C -1.609 -2.053 -1.910; S -0.427 -2.234 -0.528; H -2.548 -2.529 -1.628; H -1.198 -2.558 -2.783; H -1.804 -1.011 -2.162", "run_times": ["ωB97X-D3(BJ) relaxations of a neutral species, with its vibrations, and its single points in four functionals and with spin–orbit coupling, and its ions at that structure, its Hartree–Fock orbitals and its dipole in small fields, in PySCF (8 atoms): 673 s on 4 vCPUs (Intel Xeon).", "ωB97X-D3(BJ) single points of a neutral and its cation, with the neutral's Hartree–Fock orbitals and G0W0 levels, in PySCF (8 atoms): 100 s on 4 vCPUs (Intel Xeon)."]}